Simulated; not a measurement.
{"formula": "KZnBr3·2H2O", "space_group": "P2_1/c", "property": "orbital make-up of the electronic states", "method": {"name": "r²SCAN, with Löwdin's projections of the states", "program": "our DFT code", "known_error": "In our tests on 61 crystals, our DFT code and VASP agreed within 0.05 eV on a centre and 1 point on a share nine times in ten, but another choice of orbitals often changes a share by 10 to 60% of itself, and typically moves a centre by 0.1 eV, or by 0.3 for an early metal's d and 0.7 for a metal's p."}, "notes": ["Our DFT code projects the states on free atoms' orbitals, made orthogonal by Löwdin's method, and our own script averages over energy, so counts and shares are approximate.", "A shell's centre is the mean energy of the middle 80% of its filled states, over all its element's atoms, and its marks are the means around their 10% and 90% points. Its count includes its share of the bonds, so a formally empty shell has one too.", "What a shell has below the lowest energy that is counted, as in the 2s bands of N, O and F, is left out, so its count can be short.", "In our tests against measurement (in arXiv:1505.05245 and arXiv:2007.11150), r²SCAN put the d states of Zn and Cd 1.6 to 3.2 eV too high.", "Energies are from the valence-band top, and states are counted down to −12 eV, or −17 for K 3p and Zn 3d. A shell may have gaps between its marks, so its centre is a mean and needn't be a level. Weight in a distant band can pull a mark far out, and the centre too.", "The shares of the highest filled and the lowest empty state are means over any states that are degenerate with them. Those within 0.3 eV can differ, since a flatter band nearby can outweigh that state.", "These states are calculated without spin–orbit coupling, which would split Br 4p.", "The remaining notes are on the crystal's structure and ground state.", "The gap in r²SCAN is typically 20 to 30% too narrow, by our tests."], "caution": "Some of these results are doubtful; see the notes after them.", "structure": {"cell": {"a": 6.663, "b": 12.352, "c": 11.109, "beta": 116.49}, "sites": [["K", "4e", 0.2322, 0.1708, 0.4955], ["Zn", "4e", 0.502, 0.0743, 0.2422], ["O", "4e", 0.0777, 0.6855, 0.6813], ["O", "4e", 0.4009, 0.6879, 0.3531], ["H", "4e", -0.0018, 0.6383, 0.7149], ["H", "4e", 0.1457, 0.6373, 0.6411], ["H", "4e", 0.2739, 0.7353, 0.2936], ["H", "4e", 0.3632, 0.6584, 0.4215], ["Br", "4e", 0.1139, 0.107, 0.1698], ["Br", "4e", 0.2719, 0.6029, 0.0228], ["Br", "4e", 0.4266, 0.0996, 0.8267]], "relaxed_in": "r²SCAN", "starting_structure": "a calculated one from the Materials Project"}, "values": {"filled_shells": {"K 3p": {"electrons_per_atom": 6.0, "centre_eV": -11.58, "lower_mark_eV": -11.6, "upper_mark_eV": -11.5}, "Zn 3d": {"electrons_per_atom": 10.0, "centre_eV": -4.99, "lower_mark_eV": -5.5, "upper_mark_eV": -3.9}, "O 2p": {"electrons_per_atom": 5.0, "centre_eV": -4.68, "lower_mark_eV": -8.1, "upper_mark_eV": -1.9}, "H 1s": {"electrons_per_atom": 0.4, "centre_eV": -7.46, "lower_mark_eV": -8.2, "upper_mark_eV": -3.9}, "Br 4p": {"electrons_per_atom": 5.7, "centre_eV": -0.86, "lower_mark_eV": -2.5, "upper_mark_eV": -0.2}}, "shares_within_0.3_eV_of_the_valence_band_top_percent": {"Br 4p": 96, "Zn 3d": 2, "O 2p": 1, "the rest": 1}, "shares_within_0.3_eV_of_the_conduction_band_bottom_percent": {"H 1s": 13, "Br 4p": 10, "O 2p": 1, "the rest": 76}, "shares_of_the_highest_filled_state_percent": {"Br 4p": 94, "Zn 3d": 3, "O 2p": 2, "the rest": 1}, "shares_of_the_lowest_empty_state_percent": {"H 1s": 13, "Br 4p": 7, "O 2p": 1, "the rest": 79}}, "ground_state": {"method": "r²SCAN", "program": "our DFT code", "energy_above_hull_meV_per_atom": 0, "magnetic_order": "none"}, "notes_on_the_results": {"notes": ["The highest energy at which K 3p holds most of the states is −11.51 eV, and the next band begins 3.25 eV above that.", "The rest of the states lies in shells that aren't named, such as most elements' outer s, or in no orbital, as between the atoms. At the conduction-band bottom it is so large that the named shells are a poor description. Most metals' empty p shells aren't projected on, so their neighbours' counts and shares take in part of that weight."]}, "run_times": {"this_property": ["Our DFT code, r²SCAN single point with density of states (44 atoms, 36 k-points, 270-point k-mesh for the density of states): 92 s on 16 vCPUs (AMD EPYC)."]}}